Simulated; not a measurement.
{"step": "CNH2* → NH2* + C*", "face": "θ-CuAl₂(001)", "about": "Part of a network of reactions for the thermal atomic layer deposition of CuAl2 on itself. The slab was cut from the crystal at rev-vdW-DF2's lattice (a = 6.044, c = 4.870 Å), and is 7.1 Å thick, with its lowest 55% of atoms held and Al outermost. In rev-vdW-DF2 it had the lowest surface energy of 29 endings of 9 low-index faces that aren't polar, each in its smallest cell, at chemical potentials midway between those of the film's equilibria with its two neighbouring solids. In rev-vdW-DF2's tests of this slab with Cl, CO and an adatom, a finer k-mesh than the energies' moved an energy of adsorption by up to 0.07 eV (5.8%), a wider cell (where the site was the same) by 0.02 eV (1.8%), and more held layers by 0.10 eV (8.0%), where the percentages are of those energies' mean size. The film is taken to be this form of the crystal, though it may grow in another, or be amorphous.", "method": "Plane-wave PAW DFT in our DFT code. rev-vdW-DF2 made the structures and vibrations, from starts that learned potentials proposed, and r²SCAN+rVV10, optB88-vdW and RPBE are single points on those structures. optB88-vdW is close kin to rev-vdW-DF2, so their agreement shows little, and RPBE has no dispersion, so it binds large fragments too weakly. A star marks what is adsorbed. Each fragment is alone in its cell on a clean face, where a film that grows is crowded and rough. Energies are electronic, with no zero-point energy unless they say so. The slab is Al64Cu24, with its lowest 48 atoms held, in a cell of 1.46 nm² by 22.5 Å, with a dipole correction. Its k-mesh is 3×3 for structures and 3×3 for energies, which are extrapolated from a Gaussian smearing of 0.2 eV. Each energy had a search for lower electronic states. rev-vdW-DF2's also tested for a magnet, and the other methods have spin only where it found one. Wavenumbers are with the slab held still, so by the reduced mass the stretch of a bond to one of its atoms is too low, by up to about half where that atom is much the lighter. Reactants and products are each at their lowest found, and apart, from runs that aren't among those timed here. Atoms count as bonded within 1.22 times the sum of their covalent radii plus 0.1 Å, and hollows of different stacking aren't told apart.", "search": "The learned potential PET-MAD began 18 scans and 40 guesses with the bonds half made, and refined the lowest, which it also tried at 24 other places. Another learned potential climbed from 32 copies of the lowest tops. DFT tried 3 of the lowest paths, and a lower one may exist. Moves between sites and conformers are taken to be faster than the step. One calculator jumped between all these structures, which is the likely cause of any warning on its trajectory's energy.", "known_errors": ["Against 15 barriers of small molecules on Ru, Rh, Ir and NiAl, derived from measurements (three are those of functionals that match molecular beams, one of them RPBE), the mean absolute error was 0.41 eV (46% of the mean size) in rev-vdW-DF2, 0.50 (55%) in r²SCAN+rVV10, 0.35 (39%) in optB88-vdW and 0.16 (18%) in RPBE. On average rev-vdW-DF2 put the 7 from the gas 0.56 eV (77%) too low, the 5 splittings on the surface 0.29 eV (31%) too low and the 3 recombinations 0.28 eV (22%) too high. In rev-vdW-DF2, 29 differences between them of over 0.2 eV (0.87 on average) were 58% off, and 86% had the right sign. So rev-vdW-DF2 missed our pass mark (0.2 eV and 25%, with differences under 50% off and 85% right in sign). RPBE met it. Trends between faces are barely tested. No measured case had a halogen, a precursor or a large ligand, or was on Mo or a silicide.", "A random 162 steps were searched again on PET-MAD alone, about three times as hard and from another seed. In rev-vdW-DF2 its top was over 0.1 eV lower (about 14% of a typical barrier) in 24, and that much higher in 11. Only 10 of the lower ones were converged saddles that lead to the products, and those were at most 0.5 eV lower.", "As a test of the program alone, VASP made r²SCAN+rVV10 single points on the same structures for 1099 steps of smaller fragments without spin. Its barriers differed from our DFT code's by a mean 0.004 eV (0.6% of their mean size), and by at most 0.03."], "outcome": "The top is a saddle that was converged on DFT's forces, with a negative curvature along its mode. DFT relaxations from its two sides gave the structures before and after it. Those could stop at 0.05 eV/Å, so either may be a shelf and no true minimum.", "top_above_the_reactants_eV": {"rev-vdW-DF2": 0.81, "r²SCAN+rVV10": 0.88, "optB88-vdW": 0.73, "RPBE": 0.83, "range": "0.15 eV, 18% of their mean size (0.15 eV without RPBE)"}, "reaction_energy_eV": {"rev-vdW-DF2": -1.03, "r²SCAN+rVV10": -1.17, "optB88-vdW": -1.08, "RPBE": -1.05, "range": "0.14 eV, 13% of their mean size (0.14 eV without RPBE)", "signs": "agree"}, "rates": {"about": "By transition-state theory, at kT/h over the highest in free energy of the top and the two sides, with no tunnelling, diffusion or count of equivalent paths. Where two fragments meet, a constant is per site, and is to be multiplied by both coverages. The adsorbate's atoms vibrate harmonically on a rigid slab, with imaginary modes and those under 50 cm⁻¹ raised to that, which understates the entropy of what is loosely bound.", "°C": [200, 300, 400], "forward": {"rev-vdW-DF2_zero_point_change_to_the_top_eV": -0.1, "rev-vdW-DF2_prefactor_over_the_top_at_300_°C_per_s": "1.9e+13", "log10_rate_constant_per_s": {"rev-vdW-DF2": [5.6, 7.0, 8.0], "r²SCAN+rVV10": [4.9, 6.4, 7.5], "optB88-vdW": [6.5, 7.7, 8.6], "RPBE": [5.4, 6.9, 7.9], "range": [1.6, 1.3, 1.1], "range_without_RPBE": [1.6, 1.3, 1.1]}}, "backward": {"rev-vdW-DF2_zero_point_change_to_the_top_eV": -0.05, "rev-vdW-DF2_prefactor_over_the_top_at_300_°C_per_s": "2.0e+13", "log10_rate_constant_per_s": {"rev-vdW-DF2": [-5.9, -2.5, -0.1], "r²SCAN+rVV10": [-8.1, -4.3, -1.6], "optB88-vdW": [-5.5, -2.2, 0.2], "RPBE": [-6.3, -2.8, -0.3], "range": [2.6, 2.1, 1.8], "range_without_RPBE": [2.6, 2.1, 1.8]}}}, "in_rev-vdW-DF2": {"apart": {"CNH2*": "C to 3 Al; N to 1 Al", "C*": "C to 4 Al and 1 Cu", "NH2*": "N to 2 Al"}, "along_the_path": {"before": {"eV_against_the_top_on_the_structures_mesh": -0.82, "parting_C1–N2_Å": 1.5, "bonded": "C to 3 Al; N to 1 Al"}, "top": {"eV_against_the_top_on_the_structures_mesh": 0.0, "parting_C1–N2_Å": 2.22, "bonded": "C to 3 Al; N to 1 Al"}, "after": {"eV_against_the_top_on_the_structures_mesh": -1.42, "parting_C1–N2_Å": 3.74, "bonded": "C to 4 Al and 1 Cu; N to 2 Al"}}, "at_the_top": {"bonds_to_the_slab_Å": {"C1–Al(s)": [1.92, 1.95, 2.01], "N2–Al(s)": [1.88]}, "own_bonds_Å": {"N2–H3": 1.02, "N2–H4": 1.02}, "bader_charge_e": -2.5, "bader_charges_e": {"C1": -1.97, "N2": -1.26, "H3": 0.36, "H4": 0.36}, "work_function_eV": {"clean": 4.06, "with_it": 3.93}, "largest_move_of_a_slab_atom_Å": 0.57, "wavenumbers_cm-1": "256i 125 275 372 431 455 522 574 692 1497 3413 3515", "structure_Å": "C1 0.00 0.00 0.95; N2 -1.80 0.54 2.13; H3 -2.04 -0.28 2.69; H4 -1.42 1.27 2.73; Al(s) 0.39 -1.76 0.29; Al(s) 1.09 1.49 0.31; Al(s) -1.80 0.57 0.25"}}, "run_times": ["a search for a fragment's poses with the learned potential PET-MAD (92 atoms): 140 s on 16 vCPUs (AMD EPYC).", "a search for a step's saddles with the learned potential PET-MAD (92 atoms): 812 s on 16 vCPUs (AMD EPYC).", "rev-vdW-DF2 search for a saddle and its ends in our DFT code, with the learned potential PET-MAD choosing the steps, 2 runs (92 atoms): 844 to 1,191 s each on 16 vCPUs (AMD EPYC).", "rev-vdW-DF2 relaxation of a slab in our DFT code (88 atoms): 45 s on 16 vCPUs (AMD EPYC).", "rev-vdW-DF2 single point on a slab in our DFT code, with a search for lower electronic states, 3 runs (88 to 92 atoms): 23 to 320 s each on 16 vCPUs (AMD EPYC).", "r²SCAN+rVV10 single point on a slab in our DFT code, with a search for lower electronic states, 2 runs (88 to 92 atoms): 96 to 175 s each on 16 vCPUs (AMD EPYC).", "optB88-vdW single point on a slab in our DFT code, with a search for lower electronic states, 2 runs (88 to 92 atoms): 29 to 56 s each on 16 vCPUs (AMD EPYC).", "RPBE single point on a slab in our DFT code, with a search for lower electronic states, 2 runs (88 to 92 atoms): 28 to 44 s each on 16 vCPUs (AMD EPYC).", "searches for saddles and their ends with a learned potential, and not DFT (92 atoms): 13 s on one shared H100.", "rev-vdW-DF2 force constants of an adsorbate by finite differences in our DFT code (92 atoms): 748 s on 16 vCPUs (AMD EPYC)."]}